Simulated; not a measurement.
{"formula": "Li2Cu2TiS4", "space_group": "I-42m", "property": "electric field gradients and quadrupole couplings", "method": {"name": "r²SCAN", "program": "dft", "known_error": "In our tests on 74 crystals, 83 quadrupole couplings of various elements lay typically 10% from the measured ones, and within 25% four times in five, though small ones can be far off."}, "notes": ["The gradients are for atoms at rest. Vzz is the tensor's principal value of largest size. A coupling is the size of eQVzz/h, for the isotope's tabulated quadrupole moment Q (Stone, IAEA, INDC(NDS)-0833, 2021).", "The remaining notes are on the crystal's structure and ground state.", "r²SCAN puts Cu's and Ag's filled d levels too high, so such a compound's gap is typically 0.6 to 1.1 eV too narrow, and can close."], "values": {"sites": {"Li": {"Vzz_1e21_V_per_m2": -0.023, "asymmetry": 0.44, "isotope": "7Li", "quadrupole_coupling_size_MHz": 0.022, "highest_NQR_line_MHz": 0.011}, "Cu": {"Vzz_1e21_V_per_m2": -1.26, "asymmetry": 0.43, "Vzz_axis": "at right angles to c", "isotope": "63Cu", "quadrupole_coupling_size_MHz": 6.7, "highest_NQR_line_MHz": 3.45}, "Ti": {"Vzz_1e21_V_per_m2": 1.36, "asymmetry": 0.0, "isotope": "49Ti", "quadrupole_coupling_size_MHz": 8.13, "highest_NQR_line_MHz": 1.74}, "S": {"Vzz_1e21_V_per_m2": 4.26, "asymmetry": 0.61, "isotope": "33S", "quadrupole_coupling_size_MHz": 7.15, "highest_NQR_line_MHz": 3.79}}}, "structure": {"cell": {"a": 5.501, "c": 11.268}, "sites": [["Li", "4e", 0, 0, 0.2677], ["Cu", "4c", 0, 0.5, 0], ["Ti", "2a", 0, 0, 0], ["S", "8i", 0.2379, 0.2379, 0.1153]], "relaxed_in": "r²SCAN", "starting_structure": "a calculated one, made by putting other elements into a structure from the Materials Project or the Crystallography Open Database and relaxing it with the learned potential PET-OMat"}, "ground_state": {"method": "r²SCAN", "program": "dft", "energy_above_hull_meV_per_atom": 3, "magnetic_order": "none"}, "notes_on_the_results": {"notes": ["By Löwdin's projections, Cu's d orbitals hold 9.75 electrons, and dxy + dx²−y² − (dxz + dyz)/2 − dz² is +0.03, with z along the axis of Vzz. These counts move charge from anions to cations, so they compare only between sites with like neighbours, and to about 0.03 electron. A positive imbalance makes Vzz more positive, but uneven p orbitals, which aren't counted, often outweigh it."]}, "run_times": {"this_property": ["r²SCAN single point with electric field gradients (9 atoms, 245 k-points): 16 s on 4 vCPUs (Intel Xeon).", "r²SCAN single point (9 atoms, 245 k-points): 19 s on 4 vCPUs (Intel Xeon).", "Together these used 2.3 vCPU-minutes."]}}